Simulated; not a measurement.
{"formula": "ScHf4N5", "space_group": "I4/m", "property": "phonon spectrum", "method": {"name": "harmonic phonons by finite displacements in r²SCAN", "program": "The DFT code for the forces and phonopy 4.13 for the interpolation, with our own scripts for the force constants and sums", "known_error": "In our tests on crystals that r²SCAN makes metals without moments, the entropy at 298 K was typically 2% from the measured one and at worst 13% too low (13 crystals), the highest optical frequency at Γ, without any longitudinal shift, typically 4% and at worst 14% (14), and the zone's boundary wasn't tested."}, "notes": ["The force constants are from frozen waves at 8 distinct wavevectors, on a superlattice that is at least 14 Å across.", "The electrons are smeared by 0.15 eV, which weakens any anomaly that comes from the Fermi surface.", "The sums over the modes are given whether or not the crystal survives to each temperature, and leave out anharmonicity, thermal expansion and the electrons' part.", "The k-points can move a metal's low modes far: in our tests a denser mesh raised one by half in one metal, and made a large imaginary one real in another.", "An instability that the Fermi surface causes between the calculated wavevectors could be missed, as could a weak one to a uniform strain.", "The Debye temperature is that of a Debye spectrum with the same mean frequency, and can lie far from the usual one, which rests on the sound waves.", "The dispersion's lines are in the reciprocal axes of the conventional cell, and run from Γ up to the wave that doubles the primitive cell. A point with * is interpolated, which is least sure for the lowest branches, and can make a real mode imaginary.", "Wavevectors q are in the reciprocal axes of the conventional cell. After ≡ comes the shortest equivalent one.", "The values leave out spin–orbit coupling."], "values": {"has_imaginary_modes": false, "highest_frequency_cm-1": 539, "optical_frequencies_at_gamma_cm-1": [127, 132, 135, 135, 157, 157, 157, 164, 173, 263, 263, 267, 484, 486, 486, 489, 491, 496, 496, 501, 503, 505, 505, 525, 528, 530, 530], "frequencies_at_zone_boundary_cm-1": {"q = (1/2, 1/2, 0)": [97, 102, 111, 113, 128, 137, 141, 152, 155, 159, 161, 162, 259, 261, 270, 474, 479, 481, 487, 487, 491, 491, 497, 503, 505, 506, 513, 526, 527, 532], "q = (1/2, 0, 1/2)": [107, 110, 119, 119, 124, 128, 132, 136, 146, 158, 158, 160, 257, 270, 273, 479, 483, 483, 489, 491, 494, 507, 509, 512, 519, 523, 526, 529, 530, 535], "q = (0, 0, 1) ≡ (1, 0, 0)": [109, 117, 129, 129, 131, 131, 134, 144, 144, 149, 149, 157, 252, 252, 261, 470, 471, 477, 478, 486, 487, 487, 490, 490, 506, 506, 516, 516, 521, 523]}, "dispersion_cm-1": {"(ζ, 0, 0)": {"ζ = 0": [0, 0, 0, 127, 132, 135, 135, 157, 157, 157, 164, 173, 263, 263, 267, 484, 486, 486, 489, 491, 496, 496, 501, 503, 505, 505, 525, 528, 530, 530], "ζ = 1/2*": [65, 81, 110, 120, 128, 141, 142, 149, 153, 153, 163, 166, 251, 265, 265, 463, 470, 481, 485, 489, 492, 493, 496, 500, 503, 508, 525, 529, 534, 536], "ζ = 1": [109, 117, 129, 129, 131, 131, 134, 144, 144, 149, 149, 157, 252, 252, 261, 470, 471, 477, 478, 486, 487, 487, 490, 490, 506, 506, 516, 516, 521, 523]}, "(ζ, ζ, 0)": {"ζ = 0": [0, 0, 0, 127, 132, 135, 135, 157, 157, 157, 164, 173, 263, 263, 267, 484, 486, 486, 489, 491, 496, 496, 501, 503, 505, 505, 525, 528, 530, 530], "ζ = 1/4*": [47, 60, 93, 116, 129, 142, 144, 149, 155, 160, 164, 164, 260, 264, 265, 476, 480, 484, 490, 492, 493, 495, 497, 501, 502, 507, 522, 525, 532, 537], "ζ = 1/2": [97, 102, 111, 113, 128, 137, 141, 152, 155, 159, 161, 162, 259, 261, 270, 474, 479, 481, 487, 487, 491, 491, 497, 503, 505, 506, 513, 526, 527, 532]}, "(0, 0, ζ)": {"ζ = 0": [0, 0, 0, 127, 132, 135, 135, 157, 157, 157, 164, 173, 263, 263, 267, 484, 486, 486, 489, 491, 496, 496, 501, 503, 505, 505, 525, 528, 530, 530], "ζ = 1/2*": [112, 112, 112, 113, 121, 121, 128, 132, 144, 144, 155, 166, 261, 261, 272, 474, 482, 486, 486, 494, 498, 498, 509, 512, 517, 517, 518, 526, 529, 529], "ζ = 1": [109, 117, 129, 129, 131, 131, 134, 144, 144, 149, 149, 157, 252, 252, 261, 470, 471, 477, 478, 486, 487, 487, 490, 490, 506, 506, 516, 516, 521, 523]}}, "density_of_states": {"bin_width_cm-1": 40, "percent_of_modes": [0, 1, 9, 24, 6, 0, 10, 0, 0, 0, 0, 3, 33, 14]}, "mean_frequency_cm-1": 333, "mean_frequency_by_element_cm-1": {"Sc": 270, "Hf": 141, "N": 499}, "debye_temperature_of_the_mean_frequency_K": 638, "widest_gap_cm-1": 186, "branch_groups": [{"branches": 12, "range_cm-1": [0, 173], "kinetic_energy_percent": {"Hf": 97}}, {"branches": 3, "range_cm-1": [249, 273], "kinetic_energy_percent": {"Sc": 90}}, {"branches": 15, "range_cm-1": [459, 539], "kinetic_energy_percent": {"N": 98}}], "zero_point_energy_meV_per_atom": 61.9, "vibrational_free_energy_meV_per_atom": {"50 K": 62, "100 K": 60, "200 K": 50, "298 K": 32, "600 K": -59, "1000 K": -235}, "vibrational_entropy_J_per_K_mol_atoms": {"50 K": 1.3, "100 K": 5.4, "200 K": 13.7, "298 K": 20.8, "600 K": 36.0, "1000 K": 48.3}, "isochoric_heat_capacity_J_per_K_mol_atoms": {"50 K": 3.5, "100 K": 8.7, "200 K": 15.7, "298 K": 19.6, "600 K": 23.4, "1000 K": 24.3}, "isochoric_specific_heat_at_298_K_J_per_g_K": 0.236, "mean_on_site_force_constant_N_per_m": {"Sc": 203, "Hf": 234, "N": 207}, "rms_displacement_along_one_axis_at_298_K_Å": {"Sc": 0.056, "Hf": 0.051, "N": 0.06}, "rms_displacement_along_one_axis_at_0_K_Å": {"Sc": 0.038, "Hf": 0.027, "N": 0.05}, "rms_displacement_by_axis_at_298_K_Å": {"Sc": {"c": 0.056, "perpendicular to c": 0.056}, "Hf": {"c": 0.053, "perpendicular to c": 0.051}, "N": {"c": 0.06, "perpendicular to c": 0.059}}}, "structure": {"cell": {"a": 7.139, "c": 4.519}, "sites": [["Sc", "2a", 0, 0, 0], ["Hf", "8h", 0.201, 0.3974, 0], ["N", "2b", 0, 0, 0.5], ["N", "8h", 0.0987, 0.6992, 0]], "relaxed_in": "r²SCAN", "starting_structure": "a calculated one from the Alexandria database"}, "ground_state": {"method": "r²SCAN", "program": "dft", "energy_above_hull_meV_per_atom": 10, "magnetic_order": "none"}, "notes_on_the_results": {"notes": ["The zone's boundary is listed only where a wave doubles the cell. The softest mode there has 97% of its kinetic energy on Hf, and moves the atoms mostly perpendicular to c. Hf moves furthest."]}, "run_times": {"this_property": ["r²SCAN single point (10 atoms, 768 k-points): 78 s on 4 vCPUs (Intel Xeon).", "r²SCAN single point, 80 runs: from 23 s (10 atoms, 768 k-points) to 8.0 min (60 atoms, 128 k-points) on 16 vCPUs, summing to 3.6 h.", "phonopy, phonon spectrum and thermal properties from given force constants (10 atoms): 2 s on 4 vCPUs (Intel Xeon).", "phonopy, phonon density of states from given force constants (10 atoms): 2 s on 4 vCPUs (Intel Xeon).", "phonopy, phonon dispersion from given force constants (10 atoms): 1 s on 4 vCPUs (Intel Xeon).", "Together these used 58 vCPU-hours."]}}